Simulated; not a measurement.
{"formula": "Al2W3O12", "space_group": "Pbcn", "property": "the optical frequencies, with the atoms that move in each", "method": {"name": "lattice dynamics at Γ, starting from the crystal as relaxed in vdW-DF-cx", "program": "VASP 6.6.1", "run_in": "vdW-DF-cx", "as_run": ["VASP calculated the vibrations at Γ from displacements in vdW-DF-cx, for the relaxed crystal."], "in_general": "The harmonic frequencies at the zone centre of the primitive cell are calculated in the ground state's own method and magnetic order, for a metal or an insulator. They leave out the longitudinal shift, anharmonicity and the rest of the zone, so they can't show that a crystal is stable. Against 15 or more crystals' measurements, r²SCAN's and HSE06's highest frequency was typically 2 or 3% off, more if soft. Our DFT code gives the force constants, or VASP the forces on displaced atoms, from which our own scripts take them. The scripts impose the crystal's symmetry and the acoustic sum rule, and find the modes."}, "notes": ["VASP calculated the vibrations at Γ from displacements in vdW-DF-cx, for the relaxed crystal."], "caution": "Some of these results are doubtful; see the notes after them.", "values": {"lowest_optical_vibration_at_Γ_in_cm⁻¹": 6, "highest_vibration_at_Γ_without_the_longitudinal_shift_in_cm⁻¹": 1036}, "structure": {"cell": {"a": 12.606, "b": 9.102, "c": 9.179}, "sites": [["Al", "8d", 0.1201, 0.2503, 0.0354], ["W", "4c", 0, 0.5228, 0.25], ["W", "8d", 0.1448, 0.1011, 0.3785], ["O", "8d", 0.0199, 0.1798, 0.4228], ["O", "8d", 0.062, 0.3666, 0.8849], ["O", "8d", 0.0985, 0.4085, 0.1689], ["O", "8d", 0.1394, 0.0927, 0.9045], ["O", "8d", 0.1732, 0.1344, 0.1911], ["O", "8d", 0.2436, 0.1801, 0.4925]], "relaxed_in": "vdW-DF-cx", "starting_structure": "a calculated one from the Materials Project"}, "notes_on_the_results": {"notes": ["Optical vibrations at Γ in cm⁻¹, each with the element that has the largest share of its kinetic energy: 6 (86% O), 49 (53% O), 56 (61% W), 57 (62% W), 60 (61% W), 65 (62% W), 66 (63% W), 68 (59% W), 69 (60% W), 72 (63% W), 73 (57% W), 76 (71% W), 86 (68% O), 88 (61% W), 89 (65% O), 90 (85% O), 92 (63% O), 93 (53% W), 95 (64% W), 97 (49% W), 101 (65% W), 104 (64% W), 105 (73% W), 105 (78% O), 112 (55% W), 112 (58% W), 114 (73% W), 115 (73% W), 121 (58% W), 121 (71% W), 124 (66% W), 124 (51% W), 126 (79% W), 127 (60% W), 128 (75% W), 130 (74% W), 132 (51% O), 146 (71% O), 147 (91% O), 151 (50% W), 153 (62% O), 155 (50% W), 159 (74% O), 159 (66% W), 165 (85% O), 165 (55% W), 176 (77% O), 185 (82% O), 191 (86% O), 192 (76% O), 195 (76% O), 198 (80% O), 201 (86% O), 203 (77% O), 207 (76% O), 209 (90% O), 214 (84% O), 215 (94% O), 226 (81% O), 230 (84% O), 230 (82% O), 231 (87% O), 236 (93% O), 236 (90% O), 237 (85% O), 258 (82% O), 259 (96% O), 260 (85% O), 263 (95% O), 266 (79% O), 266 (76% O), 267 (86% O), 268 (90% O), 271 (79% O), 274 (91% O), 274 (67% O), 279 (87% O), 282 (77% O), 283 (81% O), 283 (95% O), 286 (78% O), 288 (79% O), 288 (89% O), 288 (89% O), 289 (79% O), 289 (89% O), 292 (92% O), 297 (83% O), 298 (92% O), 301 (84% O), 307 (83% O), 308 (87% O), 308 (82% O), 316 (94% O), 321 (90% O), 321 (78% O), 325 (87% O), 326 (89% O), 328 (86% O), 330 (86% O), 332 (93% O), 335 (91% O), 336 (77% O), 337 (82% O), 339 (88% O), 341 (81% O), 341 (85% O), 346 (71% O), 350 (97% O), 352 (79% O), 355 (90% O), 356 (90% O), 358 (66% O), 362 (96% O), 363 (79% O), 364 (90% O), 370 (93% O), 375 (90% O), 375 (87% O), 376 (81% O), 378 (94% O), 378 (91% O), 379 (89% O), 379 (83% O), 381 (75% O), 382 (88% O), 384 (95% O), 390 (85% O), 391 (77% O), 419 (75% Al), 420 (67% Al), 426 (63% Al), 427 (75% Al), 429 (70% Al), 431 (67% Al), 433 (65% Al), 437 (66% Al), 438 (64% Al), 438 (55% Al), 439 (58% Al), 442 (65% Al), 443 (52% Al), 444 (59% Al), 448 (59% Al), 462 (55% Al), 462 (67% Al), 466 (67% Al), 466 (71% Al), 471 (69% Al), 473 (53% Al), 487 (69% Al), 503 (70% Al), 505 (70% Al), 833 (89% O), 834 (90% O), 836 (90% O), 837 (90% O), 838 (90% O), 844 (89% O), 845 (89% O), 847 (90% O), 848 (90% O), 848 (90% O), 859 (90% O), 877 (90% O), 879 (90% O), 879 (91% O), 884 (90% O), 884 (91% O), 889 (91% O), 890 (91% O), 891 (91% O), 891 (91% O), 892 (91% O), 896 (91% O), 897 (90% O), 898 (91% O), 899 (90% O), 909 (91% O), 911 (91% O), 911 (91% O), 912 (91% O), 976 (94% O), 981 (96% O), 982 (92% O), 993 (96% O), 1000 (96% O), 1013 (97% O), 1013 (95% O), 1015 (96% O), 1016 (98% O), 1018 (98% O), 1020 (95% O), 1020 (96% O), 1021 (97% O), 1025 (94% O), 1030 (97% O), 1030 (96% O), 1032 (98% O), 1034 (100% O), 1036 (95% O). In a polar crystal these are the transverse frequencies.", "The lowest frequency is too near zero to tell whether the crystal would distort, since for such a vibration a real one under 20 cm⁻¹ can't be told from an imaginary one.", "Each element's frequency in cm⁻¹, if one of its atoms moved in every primitive cell, all in step, with the other atoms held, as a root mean square over sites and directions: Al 412, W 315 and O 572. The root mean square of all the frequencies at Γ, with the three acoustic ones as zero, is 518 cm⁻¹."], "on_the_method": {"caveats": ["The lowest frequency is too near zero to tell whether the crystal would distort, since for such a vibration a real one under 20 cm⁻¹ can't be told from an imaginary one."]}}, "run_times": {"this_calculation": ["VASP, vdW-DF-cx forces in one displaced cell for Γ phonons, 51 runs (68 atoms, 8 k-points): 18 to 83 min each on 16 vCPUs, summing to 26 h."]}}